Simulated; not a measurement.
{"material": "amorphous Ti₄₂Al₂₉Hf₂₉ oxide", "family": "amorphous high-κ oxides", "design": {"base": "Ti", "second": "Al", "second_percent": 29, "third": "Hf", "third_percent": 29, "fourth": null, "fourth_percent": 0, "nitrogen": 0}, "nominal_atomic_percent": {"Al": 10.16, "Hf": 10.16, "O": 64.97, "Ti": 14.71}, "method": "One cell of this glass, which learned potentials quenched from the melt and DFT then relaxed. One cell's values scatter about the glass's. Springs kept the hot anions from pairing. So fast a quench leaves more disorder than a real glass has, and the composition may really crystallise or unmix. VASP then calculated the cells in r²SCAN+rVV10 at one k-point, without spin. A cell counts as relaxed if no force is over 0.15 eV/Å. A learned potential proposes how the ions follow a strain or a field, and directions in which it slides are pinned. That can leave one cell's modulus a fifth too high. The moduli are Voigt's averages, an upper bound. Neighbours are counted within 1.32 times the cation's usual distance to its three nearest anions, and their means are over the cations. The mean bond length averages each kind of bond's median. The formation energy is from the elements' crystals and molecules, whose runs had their own cutoff and k-meshes, with no correction. The electrons' responses are plain r²SCAN's. The spectrum is of independent electrons on a finer mesh, with the empty bands raised by HSE06's shift. Tauc's line is fitted where α is 30,000 to 200,000 per cm, and no gap is given where it ends well below the cells' lowest transitions. The index is at 633 nm, from ε∞ in a finite field, with that spectrum's dispersion.", "check_against_measurements": {"summary": "Against measurements on dense films and bulk glasses of oxides and oxynitrides, this method's mean error, and its root-mean-square error in a change, were: density 1% low and 5% (45 cases); Young's modulus 18% low and 21% (29 cases); index 1% high and 3% (34 cases); dielectric constant κ 3% low and 37% (76 cases); Tauc gap 13% low and 23% (31 cases, and 1 with no value). Over amorphous materials of all sorts, they were 1% high and 2% for 50 bond lengths, and 1% high and 13% for 53 coordination numbers. No formation energy or thermal conductivity was compared.", "properties": {"density": {"bar": "met", "least_change_taken_as_resolved": "12%"}, "Young's modulus": {"bar": "missed, with an error in a change of 21% (23% among films), against a bar of 11% and 64% for predicting no change", "least_change_taken_as_resolved": "26%"}, "refractive index": {"bar": "missed, with an error in a change of 4.1% among films, against a bar of 3.5% and 19% for predicting no change", "least_change_taken_as_resolved": "7%"}, "dielectric constant κ": {"bar": "missed, with an error in a change of 37% (45% among films), against a bar of 15% and 90% for predicting no change", "least_change_taken_as_resolved": "57%"}, "Tauc gap": {"bar": "missed, with an error in a change of 23%, against a bar of 9% and 39% for predicting no change", "least_change_taken_as_resolved": "26%"}, "mean bond length": {"bar": "missed, with an error in a change of 2.7% among films, against a bar of 2% and 22% for predicting no change", "least_change_taken_as_resolved": "4%"}, "mean coordination number": {"bar": "missed, with an error in a change of 13% (15% among films), against a bar of 10% and 69% for predicting no change", "least_change_taken_as_resolved": "17%"}}}, "atoms_in_the_cell": {"Al": 10, "Hf": 10, "O": 63, "Ti": 14}, "density_g_per_cm3": 5.357, "mean_coordination": 5.618, "mean_bond_length_angstrom": 1.974, "formation_energy_ev_per_atom": -3.38, "static_dielectric_constant": 15.915, "refractive_index": 2.064, "tauc_gap_ev": 4.496, "electronic_dielectric_constant": 4.1, "hse06_gap_between_levels_at_gamma_ev": 4.219, "failures": ["It gave no elastic constants. They came out unstable, which this method's noise can cause."], "structure_from_the_learned_potential": {"cubic_cell_side_angstrom": 10.508, "positions_angstrom": {"Al": [[4.714, 7.505, 1.942], [9.957, 7.502, 8.854], [2.545, 2.137, 3.595], [10.417, 4.339, 7.73], [1.653, 10.356, 2.611], [2.757, 0.207, 5.733], [4.141, 0.957, 8.368], [8.943, 4.846, 2.715], [10.057, 5.243, 0.198], [9.143, 3.698, 5.431]], "Hf": [[2.726, 8.094, 7.418], [2.204, 5.012, 5.416], [5.541, 8.551, 9.71], [9.86, 1.983, 2.149], [10.01, 7.796, 2.202], [7.822, 6.072, 7.398], [8.071, 10.422, 9.059], [8.003, 0.969, 5.02], [2.156, 7.928, 0.179], [2.295, 5.166, 2.065]], "O": [[6.747, 9.942, 5.178], [4.184, 8.96, 1.116], [4.406, 4.444, 2.254], [7.197, 2.65, 5.64], [1.699, 8.397, 2.273], [6.266, 7.304, 6.411], [9.713, 1.952, 5.718], [10.113, 0.082, 8.847], [7.501, 1.769, 8.667], [5.058, 2.406, 7.67], [0.559, 4.552, 9.379], [2.304, 9.869, 4.201], [9.279, 3.362, 3.673], [0.603, 1.754, 0.387], [7.176, 4.755, 2.964], [0.884, 6.23, 0.973], [9.751, 3.894, 1.319], [2.734, 3.843, 6.88], [8.348, 0.946, 3.07], [10.271, 8.371, 0.093], [2.181, 3.87, 3.688], [0.941, 1.506, 3.237], [8.774, 6.186, 1.383], [8.256, 8.675, 2.496], [3.106, 0.961, 2.24], [3.666, 7.927, 9.17], [8.895, 6.022, 9.509], [10.492, 10.166, 1.973], [6.371, 9.552, 8.056], [6.386, 4.545, 0.187], [4.95, 2.207, 0.552], [8.597, 8.42, 8.258], [9.946, 6.247, 7.405], [3.663, 6.271, 6.933], [5.935, 0.165, 2.15], [8.672, 3.975, 7.431], [1.165, 10.427, 6.506], [1.232, 7.721, 8.723], [6.553, 6.859, 9.017], [8.409, 5.382, 5.421], [1.387, 6.999, 5.897], [0.301, 4.49, 5.89], [4.757, 0.038, 9.75], [6.258, 4.693, 7.52], [8.756, 0.717, 0.522], [8.634, 7.799, 5.825], [3.59, 8.293, 5.473], [3.27, 1.693, 5.072], [7.153, 9.441, 0.064], [3.446, 6.549, 1.14], [2.656, 6.353, 3.787], [5.277, 6.931, 3.532], [8.597, 0.046, 6.798], [6.095, 7.274, 0.925], [3.56, 10.163, 7.258], [4.022, 4.55, 9.265], [2.509, 3.736, 0.686], [1.956, 9.931, 0.094], [4.75, 4.955, 5.168], [10.122, 6.007, 3.469], [0.453, 2.554, 7.993], [2.788, 1.833, 9.08], [0.058, 8.243, 4.213]], "Ti": [[4.794, 6.905, 5.489], [7.224, 6.103, 0.105], [1.529, 2.83, 9.738], [6.935, 2.937, 7.464], [1.888, 8.045, 4.253], [4.631, 3.89, 0.398], [10.421, 0.979, 7.155], [7.676, 10.178, 1.753], [9.919, 6.65, 5.364], [7.393, 8.993, 6.557], [0.221, 10.36, 0.09], [5.571, 5.038, 3.496], [4.516, 0.443, 1.112], [4.335, 4.28, 7.574]]}}, "structure_relaxed_by_dft": {"cubic_cell_side_angstrom": 10.498, "positions_angstrom": {"Al": [[4.703, 7.482, 1.942], [9.946, 7.502, 8.854], [2.527, 2.135, 3.598], [10.427, 4.325, 7.719], [1.649, 10.35, 2.584], [2.782, 0.179, 5.721], [4.162, 0.964, 8.361], [8.925, 4.827, 2.715], [10.048, 5.236, 0.193], [9.146, 3.691, 5.429]], "Hf": [[2.7, 8.121, 7.416], [2.219, 5.024, 5.417], [5.541, 8.535, 9.7], [9.834, 1.967, 2.122], [10.001, 7.779, 2.193], [7.827, 6.093, 7.393], [8.063, 10.412, 9.044], [8.021, 0.99, 5.02], [2.176, 7.923, 0.177], [2.268, 5.163, 2.071]], "O": [[6.747, 9.964, 5.169], [4.162, 8.935, 1.11], [4.393, 4.448, 2.262], [7.203, 2.665, 5.641], [1.692, 8.39, 2.258], [6.262, 7.297, 6.392], [9.738, 1.944, 5.716], [10.106, 0.077, 8.835], [7.492, 1.769, 8.661], [5.061, 2.423, 7.676], [0.561, 4.543, 9.372], [2.27, 9.866, 4.184], [9.25, 3.339, 3.671], [0.605, 1.749, 0.379], [7.159, 4.741, 2.961], [0.874, 6.237, 0.961], [9.748, 3.891, 1.317], [2.719, 3.881, 6.916], [8.347, 0.92, 3.069], [10.239, 8.374, 0.086], [2.184, 3.871, 3.697], [0.924, 1.512, 3.219], [8.764, 6.172, 1.383], [8.239, 8.645, 2.479], [3.095, 0.966, 2.245], [3.661, 7.945, 9.15], [8.893, 6.023, 9.5], [10.475, 10.151, 1.967], [6.368, 9.542, 8.041], [6.384, 4.535, 0.188], [4.931, 2.208, 0.563], [8.578, 8.399, 8.248], [9.944, 6.24, 7.397], [3.65, 6.303, 6.932], [5.919, 0.154, 2.127], [8.68, 3.972, 7.424], [1.199, 10.339, 6.531], [1.225, 7.719, 8.723], [6.556, 6.851, 9.007], [8.404, 5.376, 5.413], [1.378, 6.996, 5.876], [0.307, 4.488, 5.882], [4.78, 0.04, 9.74], [6.256, 4.708, 7.511], [8.748, 0.714, 0.519], [8.622, 7.781, 5.833], [3.573, 8.316, 5.464], [3.249, 1.688, 5.08], [7.154, 9.426, 0.053], [3.438, 6.526, 1.137], [2.649, 6.364, 3.776], [5.263, 6.901, 3.527], [8.618, 0.036, 6.786], [6.076, 7.26, 0.917], [3.593, 10.165, 7.251], [4.013, 4.568, 9.271], [2.501, 3.735, 0.696], [1.961, 9.936, 0.113], [4.697, 4.958, 5.181], [10.119, 5.98, 3.458], [0.467, 2.534, 7.984], [2.807, 1.818, 9.089], [0.042, 8.235, 4.19]], "Ti": [[4.775, 6.92, 5.486], [7.216, 6.097, 0.11], [1.543, 2.826, 9.735], [6.948, 2.958, 7.464], [1.876, 8.044, 4.242], [4.624, 3.893, 0.407], [10.441, 0.95, 7.142], [7.658, 10.154, 1.747], [9.911, 6.637, 5.354], [7.386, 8.992, 6.538], [0.217, 10.337, 0.087], [5.554, 5.011, 3.516], [4.491, 0.437, 1.099], [4.34, 4.28, 7.585]]}}, "run_times": ["melt and quench on the learned potential PET-MAD-S 1.6 (with VASP's single points, to correct its pressure), 6 runs (97 to 100 atoms): 5,491 to 8,032 s each on 4 vCPUs (AMD EPYC, Intel Xeon).", "r²SCAN+rVV10 relaxation in VASP, 6 runs (97 to 100 atoms): 359 to 1,849 s each on 16 vCPUs (AMD EPYC, Intel Xeon).", "r²SCAN response to a field in VASP, 4 runs (97 to 100 atoms): 943 to 2,011 s each on 16 vCPUs (AMD EPYC, Intel Xeon).", "r²SCAN+rVV10 force constants in VASP, 4 runs (97 to 100 atoms): 540 to 2,968 s each on 16 vCPUs (AMD EPYC, Intel Xeon).", "r²SCAN+rVV10 elastic constants in VASP, 5 runs (97 to 100 atoms): 1,255 to 1,951 s each on 16 vCPUs (AMD EPYC, Intel Xeon).", "HSE06 levels in VASP, 4 runs (97 to 100 atoms): 185 to 279 s each on 16 vCPUs (AMD EPYC, Intel Xeon).", "r²SCAN optical spectrum in VASP, 4 runs (97 to 100 atoms): 516 to 1,035 s each on 16 vCPUs (AMD EPYC, Intel Xeon).", "r²SCAN+rVV10 elastic constants in VASP, with no result: 1,637 s on 16 vCPUs (AMD EPYC)."]}